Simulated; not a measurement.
{"formula": "MgTe", "space_group": "P6_3mc", "property": "relaxed structure and ground state", "method": {"name": "BEEF-vdW", "program": "VASP 6.6.1", "in_general": "The crystal is relaxed with density functional theory in VASP, a plane-wave PAW code, using BEEF-vdW, a nonlocal van der Waals functional that was trained on molecules, solids and surfaces, with spin. DFT starts from a learned potential's guess (PET-MAD or PET-OMat) where that lies near the starting structure, and from the starting structure too where the guess goes far. A few collinear magnetic orders are tried wherever a moment survives, and the relaxation keeps the starting symmetry unless such an order lowers it. All this is at 0 K, for perfectly ordered crystals, without zero-point energy, spin–orbit coupling or a Hubbard U. VASP gives the energies, forces and stresses, and our own optimiser moves the atoms and the cell, with the stress corrected for the finite cutoff.", "caveats": ["Spin–orbit coupling, which is left out, may narrow this gap. In our tests on 257 tellurides, pooled over methods from PBE and r²SCAN to hybrids and G₀W₀, it took 0.2 eV off the gap in the median, and up to 0.6."]}, "values": {"volume_Å3_per_atom": 35.08, "density_g_per_cm3": 3.6, "formation_energy_eV_per_atom": -0.895, "band_gap_eV": 2.42, "least_direct_gap_eV": 2.42, "magnetic_order": "none"}, "structure": {"cell": {"a": 4.628, "c": 7.565}, "sites": [["Mg", "2b", "1/3", "2/3", 0], ["Te", "2b", "1/3", "2/3", 0.375]], "relaxed_in": "BEEF-vdW", "starting_structure": "a measured one from the Crystallography Open Database", "before_relaxation": {"space_group": "P6_3mc", "cell": {"a": 4.54, "c": 7.395}, "sites": [["Mg", "2b", "1/3", "2/3", 0], ["Te", "2b", "1/3", "2/3", 0.37]]}}, "measured": ["Measured at an unlisted temperature: a = 4.540 Å and c = 7.395 Å (Klemm and Wahl, Zeitschrift für anorganische und allgemeine Chemie 266, 289, 1951; COD 1538744). The relaxed volume is 6.3% larger. In the measured cell, the relaxed fractional coordinates put every atom within 0.02 Å of its measured place."], "notes_on_the_results": {"notes": ["Relaxed MgTe: space group P6_3mc, 4 atoms in the primitive cell, 35.08 Å³ per atom, 3.60 g/cm³", "Neighbours: Mg has 4 Te (3 at 2.83 and 1 at 2.84 Å) [MgTe₄ tetrahedron]. Te has 4 Mg (3 at 2.83 and 1 at 2.84 Å).", "Formation energy: −0.895 eV per atom, from hcp Mg (space group P6_3/mmc) and trigonal Te (space group P3_121).", "Magnetism: no moments survive from a start with parallel spins.", "Band gap (BEEF-vdW): 2.42 eV, direct, at Γ. Spin–orbit coupling, which is left out, may narrow this gap. In our tests on 257 tellurides, pooled over methods from PBE and r²SCAN to hybrids and G₀W₀, it took 0.2 eV off the gap in the median, and up to 0.6."]}, "run_times": {"this_calculation": ["VASP, BEEF-vdW single point (4 atoms, 48 k-points, spin-polarised, light settings): 25 s on 16 vCPUs (AMD EPYC).", "The learned potential PET-OMat, finite-difference Hessian to precondition DFT's relaxation, 2 runs (4 atoms): 9 to 12 s each on 4 vCPUs (Intel Xeon).", "VASP, BEEF-vdW relaxation, 2 runs (4 atoms, 3 steps): 43 s (196 k-points) and 52 s (48 k-points) on 16 vCPUs.", "VASP, BEEF-vdW single point with band energies (4 atoms, 75 k-points, bands at 63 k-points): 58 s on 16 vCPUs (Intel Xeon).", "Together these used 49 vCPU-minutes."]}}